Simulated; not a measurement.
{"formula": "C7H12N2O6", "space_group": "P2_1", "property": "spin–orbit splittings at the band edges", "method": {"name": "r²SCAN with spin–orbit coupling", "program": "dft", "known_error": "In our tests on 11 semiconductors with no atom heavier than tellurium, r²SCAN's split-off energies were typically 5% under the measured ones (in Carrier and Wei, arXiv:cond-mat/0403409), while its gaps are usually too narrow, and its spin splittings have had only one test against measurement (Sakano et al., arXiv:1205.3005)."}, "notes": ["The bands, and so the gap, were made self-consistent with spin–orbit coupling, with no atom moved.", "Coordinates of k are in the reciprocal axes of the conventional cell.", "The remaining notes are on the crystal's structure and ground state.", "In a crystal of molecules, the gap in r²SCAN+rVV10 was typically 35 to 45% narrower than by G₀W₀ in our tests."], "structure": {"cell": {"a": 6.136, "b": 6.199, "c": 12.677, "beta": 102.15}, "sites": [["C", "2a", 0.0255, 0, 0.1253], ["C", "2a", 0.0125, 0.3085, 0.4417], ["C", "2a", 0.1601, 0.2954, 0.5504], ["C", "2a", 0.1751, 0.6127, 0.8463], ["C", "2a", 0.2123, 0.326, 0.3933], ["C", "2a", 0.3508, 0.3055, 0.5004], ["C", "2a", 0.3867, 0.5417, 0.9233], ["H", "2a", -0.0025, 0.8904, 0.8019], ["H", "2a", 0.0717, 0.8206, 0.2628], ["H", "2a", 0.1266, 0.8935, 0.9335], ["H", "2a", 0.1852, 0.5818, 0.7628], ["H", "2a", 0.2598, 0.7684, 0.1799], ["H", "2a", 0.2749, 0.9334, 0.836], ["H", "2a", 0.3401, 0.8009, 0.5158], ["H", "2a", 0.3591, 0.165, 0.7319], ["H", "2a", 0.3729, 0.5688, 1.0068], ["H", "2a", 0.4145, 0.3703, 0.9125], ["H", "2a", 0.4557, 0.4878, 0.2551], ["H", "2a", 0.4692, 0.1293, 0.0922], ["O", "2a", 0.0842, 0.054, 0.0414], ["O", "2a", 0.132, 0.2811, 0.6443], ["O", "2a", 0.1917, 0.8044, 0.595], ["O", "2a", 0.2448, 0.3503, 0.3005], ["O", "2a", 0.438, 0.798, 0.4583], ["O", "2a", 0.4687, 0.0862, 0.7862], ["N", "2a", 0.1206, 0.8456, 0.192], ["N", "2a", 0.1424, 0.8488, 0.8565]], "relaxed_in": "r²SCAN+rVV10", "starting_structure": "a measured one from the Crystallography Open Database"}, "values": {"r²SCAN_gap_without_the_coupling_eV": 2.82, "r²SCAN_gap_with_the_coupling_eV": 2.82, "valence_top_at": "near k = (0.5, 0, −0.17)", "conduction_bottom_at": "near k = (0.5, 0, −0.17)", "valence_spin_splitting_meV": 0, "valence_spin_splitting_coefficient_α_eV_Å": "under 0.05", "conduction_spin_splitting_meV": 0, "conduction_spin_splitting_coefficient_α_eV_Å": "under 0.05"}, "ground_state": {"method": "r²SCAN+rVV10", "program": "dft", "energy_above_hull_meV_per_atom": 184, "magnetic_order": "none"}, "notes_on_the_results": {"notes": ["Without the coupling, neither edge is a threefold level that lies clear of the other bands, so no split-off energy is given.", "Spins at the valence edge: the band's two branches lie within 1 meV of each other. Near the zone-boundary point k = (0.5, 0, 0) they have no splitting that is linear in k, or one with a coefficient under 0.05 eV Å.", "Spins at the conduction edge: the band's two branches lie within 1 meV of each other. Near the zone-boundary point k = (0.5, 0, 0) they have no splitting that is linear in k, or one with a coefficient under 0.05 eV Å.", "The remaining notes are on the crystal's structure and ground state.", "Its volume ends 6% smaller than in the measured structure from which it began. The calculation leaves out thermal and zero-point expansion."]}, "run_times": {"this_property": ["r²SCAN single point, 2 runs (54 atoms): 11 s (24 k-points) and 23 s (90 k-points) on 16 vCPUs (AMD EPYC).", "r²SCAN single point with band energies, 2 runs (54 atoms, 24 k-points): 14 s (bands at 12 k-points) and 29 s (bands at 76 k-points) on 16 vCPUs (AMD EPYC).", "r²SCAN+SOC single point with band energies (54 atoms, 24 k-points, with a search for the band edges over many further k-points): 2.0 min on 16 vCPUs (AMD EPYC).", "Together these used 53 vCPU-minutes."]}}